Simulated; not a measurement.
{"formula": "AgGaO2", "space_group": "I-42d", "property": "piezoelectric response", "method": {"name": "r²SCAN, from the Berry phases and stresses of strained cells, the Born charges and the vibrations at Γ, at 0 K", "program": "dft", "known_error": "In our tests of r²SCAN on three crystals like wurtzite, d₃₃ was 2 to 20% from the measured one, and a soft crystal's coefficients, or those whose electrons' and atoms' parts largely cancel, can be much further off."}, "notes": ["The coefficients are the independent ones of one domain, in Voigt's notation, with x along a and y in the plane of a and b. e is for a held strain, and d for a free crystal. Both change sign in the inverted crystal.", "The remaining notes are on the crystal's structure and ground state.", "r²SCAN puts Cu's and Ag's filled d levels too high, so such a compound's gap is typically 0.8 to 1.5 eV too narrow, and can close."], "caution": "Some of these results are doubtful; see the notes after them.", "values": {"largest_longitudinal_e_C_per_m2": 0.41, "largest_longitudinal_d_pC_per_N": null, "largest_shear_d_pC_per_N": null, "size_of_hydrostatic_d_pC_per_N": 0.0, "largest_longitudinal_g_mV_m_per_N": null, "largest_thickness_coupling_k2_percent": 1.0, "largest_shear_thickness_coupling_k2_percent": 15.5, "largest_clamped_film_e31f_C_per_m2": 0.59, "largest_harvesting_figure_GPa": 3.5, "e_C_per_m2": {"e14": 0.36, "e36": 0.33}, "d_pC_per_N": null, "elastic_constants_GPa": {"C11": 148, "C12": 126, "C13": 104, "C33": 112, "C44": 8.3, "C66": 36.8}}, "structure": {"cell": {"a": 5.113, "c": 8.275}, "sites": [["Ag", "4a", 0, 0, 0], ["Ga", "4b", 0, 0, 0.5], ["O", "8d", 0.3373, 0.25, 0.125]], "relaxed_in": "r²SCAN", "starting_structure": "a calculated one from the Open Quantum Materials Database"}, "ground_state": {"method": "r²SCAN", "program": "dft", "energy_above_hull_meV_per_atom": 88, "magnetic_order": "none"}, "notes_on_the_results": {"notes": ["Strain coefficients, for a free crystal, as calculated but too unsure to count: d₁₄ = 43.8 and d₃₆ = 8.9 pC/N.", "The longitudinal e is largest in size along (x, y, z) = (0.58, 0.58, 0.58), at +0.41 C/m². Of that, −0.67 comes from the electrons with the atoms held, and +1.08 from the atoms' shifts, to which the vibration at 458 cm⁻¹ (69% O and 31% Ga, by kinetic energy) gives +0.59.", "A plate's most nearly longitudinal thickness vibration has a coupling k² of up to 1.0%, with the plate's normal along (x, y, z) = (0.56, 0.56, 0.62). Along it, the static permittivity with the cell held is 12.2, and the stiffness against stretching is 140 GPa. A shear thickness vibration's k² is up to 15.5%, with the normal along the lattice's [110]. Its motion is along (x, y, z) = (0.00, 0.00, 1.00), with an e of 0.36 C/m² in size and a stiffness at zero field of 8.3 GPa. The static permittivity along that normal is 9.8.", "In a film that its substrate holds in the plane, the transverse coefficient e₃₁,f, which is the charge on its faces for a stretch in the plane, is up to 0.59 C/m² in size, with the film's normal along (x, y, z) = (0.58, 0.69, 0.44). With that normal, e₃₁,f is −0.59 C/m² for a stretch along (x, y, z) = (−0.68, 0.11, 0.72), against −0.51 for one across that. Of the −0.59, +0.94 comes from the electrons with the atoms held, and −1.53 from the atoms' shifts, to which the vibration at 458 cm⁻¹ (69% O and 31% Ga, by kinetic energy) gives −1.09. The harvesting figure e₃₁,f²/ε is up to 3.5 GPa, with the normal along (x, y, z) = (0.59, 0.69, 0.42), where the film's relative permittivity is 11.4.", "The strain coefficients d are too unsure to count one by one, since together they would change by more than a quarter with C₁₁, C₂₂, … C₆₆ each 1 GPa stiffer and the vibrations stiffer by their likely error. Most of that change comes from the vibrations, the lowest of which is at 49 cm⁻¹. So stiffened, the largest longitudinal d would be 12.9 pC/N, a plate's largest voltage coefficient g would be 116 mV m/N and the largest shear coefficient would be 29.4 pC/N. The crystal isn't polar, so an equal pressure on all sides gives no polarisation.", "Those oversensitive figures came out as follows: the largest longitudinal d 18.6 pC/N, a plate's largest g 160.4 mV m/N and the largest shear coefficient 43.8 pC/N.", "The remaining notes are on the crystal's structure and ground state.", "The crystal lies 88 meV per atom above another structure of this formula, one from the Materials Project in space group P6_3/mmc."]}, "run_times": {"this_property": ["r²SCAN DFPT Γ-point phonons, permittivity and Born charges with their ground state (8 atoms, 400 k-points, further k-points of its own for the field's response): 2.1 min on 16 vCPUs (Intel Xeon).", "r²SCAN single point with Berry-phase polarisation, 4 runs (8 atoms, 9×9×9 k-mesh): 21 to 53 s each on 4 vCPUs (Intel Xeon), summing to 2.4 min.", "r²SCAN single point with Berry-phase polarisation (8 atoms, 9×9×9 k-mesh): 16 s on 16 vCPUs (Intel Xeon).", "Together these used 47 vCPU-minutes."]}}